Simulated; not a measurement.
{"formula": "La3IrBiO", "space_group": "P2_1/m", "property": "electric field gradients and quadrupole couplings", "method": {"name": "r²SCAN+rVV10", "program": "dft", "known_error": "These runs use's own PAW data, which differ from the ground state's."}, "notes": ["Spin–orbit coupling is left out, which can move the gradients at and beside Ir and Bi. In our tests it moved some heavy elements' by next to nothing, and Bi's in Bi₂Se₃ by over half."], "caution": "Some of these results are doubtful; see the notes after them.", "values": {"sites": {"La1": {"Vzz_1e21_V_per_m2": 13.8, "asymmetry": 0.1, "isotope": "139La", "quadrupole_coupling_size_MHz": 68.8, "highest_NQR_line_MHz": 14.7}, "La2": {"Vzz_1e21_V_per_m2": 11.9, "asymmetry": 0.89, "isotope": "139La", "quadrupole_coupling_size_MHz": 59.3, "highest_NQR_line_MHz": 11.6}, "La3": {"Vzz_1e21_V_per_m2": -12.9, "asymmetry": 0.04, "isotope": "139La", "quadrupole_coupling_size_MHz": 64.4, "highest_NQR_line_MHz": 13.8}, "Ir": {"Vzz_1e21_V_per_m2": -11.7, "asymmetry": 0.74, "isotope": "191Ir", "quadrupole_coupling_size_MHz": 231, "highest_NQR_line_MHz": 125}, "Bi": {"Vzz_1e21_V_per_m2": 18.6, "asymmetry": 0.36, "Vzz_axis": "at 63° to its shortest bond (to La)", "isotope": "209Bi", "quadrupole_coupling_size_MHz": 190, "highest_NQR_line_MHz": 31.3}, "O": {"Vzz_1e21_V_per_m2": -0.45, "asymmetry": 0.58, "isotope": "17O", "quadrupole_coupling_size_MHz": 0.279, "highest_NQR_line_MHz": 0.079}}}, "structure": {"cell": {"a": 8.994, "b": 4.284, "c": 9.397, "beta": 103.87}, "sites": [["La", "2e", 0.0648, 0.25, 0.3455], ["La", "2e", 0.3263, 0.25, 0.973], ["La", "2e", 0.6259, 0.25, 0.3516], ["Ir", "2e", 0.1584, 0.25, 0.654], ["Bi", "2e", 0.6801, 0.25, 0.7339], ["O", "2e", 0.5848, 0.25, 0.0927]], "relaxed_in": "r²SCAN+rVV10", "starting_structure": "a calculated one from the Alexandria database"}, "ground_state": {"method": "r²SCAN+rVV10", "program": "dft", "energy_above_hull_meV_per_atom": 83, "magnetic_order": "none"}, "notes_on_the_results": {"notes": ["The gradients are for atoms at rest. Vzz is the tensor's principal value of largest size. A coupling is the size of eQVzz/h, for the isotope's tabulated quadrupole moment Q (Stone, IAEA, INDC(NDS)-0833, 2021, and for Bi arXiv:2503.19488). A site's number counts its element's sites in the structure's order.", "By Löwdin's projections in the DFT code, Bi's p orbital along the axis of Vzz holds 1.30 electrons, and the two across it 1.29 each on average. These counts move charge from anions to cations, so they compare only between sites with like neighbours, and to about 0.03 electron. In our tests an imbalance of under 0.2 electron followed the gradient poorly.", "The gradient at Ir is less sure than the known error says.", "At La1, La2, La3, Ir and O, a coarser mesh of k-points may change the gradient by up to a quarter, or by 0.04 × 10²¹ V/m² where it is small.", "Where the asymmetry is near 1, Vzz's sign and axis say little."]}, "run_times": {"this_property": ["r²SCAN+rVV10 single point with electric field gradients (12 atoms, 560 k-points): 8.4 min on 4 vCPUs (Intel Xeon).", "r²SCAN+rVV10 single point with electric field gradients on a coarser k-mesh as a check (12 atoms, 252 k-points): 2.1 min on 4 vCPUs (Intel Xeon).", "r²SCAN+rVV10 single point (12 atoms, 252 k-points): 30 s on 16 vCPUs (AMD EPYC).", "Together these used 50 vCPU-minutes."]}}